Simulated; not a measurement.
{"formula": "ZrGeTe4", "space_group": "Cmc2_1", "property": "one free layer's structure and bands, and the energy to peel it off the crystal", "method": {"name": "r²SCAN+rVV10, with HSE06 for the gap that is marked so", "program": "dft", "known_error": "In our tests its exfoliation energies lay within the wide scatter of measurements for three crystals and 35% under the one measurement for a fourth, the gaps of 11 monolayers were on average a fifth narrower than tunnelling spectra give on a substrate (which itself narrows them), and the ionisation energies of three dichalcogenides were within 0.15 eV of the usual values on a substrate, so that with the narrow gaps their affinities came out 0.4 to 0.6 eV too large, while wide-gap BN's ionisation energy was 1.5 eV too small. Those tests were all without HSE06."}, "notes": ["The layer's other figures leave out spin–orbit coupling.", "The shortest contact between the crystal's layers is Te–Te.", "The layer was relaxed with about 14 Å of vacuum between its images, keeping its symmetry, and wasn't tested for distortions or unstable vibrations. Its cell is converged to about 0.3% by its stress, with any steps made between relaxations in fixed cells.", "The space group and the ground state are the bulk crystal's, as are the sizes of the errors in the later notes, though their warnings about the method hold for the layer too."], "caution": "Some of these results are doubtful; see the notes after them.", "structure": {"free_layer": {"layer_group_in_its_standard_setting": "pm2_1n", "cell": {"a": 3.998, "b": 11.027, "gamma": 90.0}, "columns": ["element", "x", "y", "height_Å"], "atoms": [["Zr", 0.5, 0.5165, -1.572], ["Zr", 0.0, 0.0165, 1.572], ["Ge", 0.0, 0.206, -0.374], ["Ge", 0.5, 0.706, 0.374], ["Te", 0.0, 0.4838, -3.726], ["Te", 0.0, 0.7028, -2.45], ["Te", 0.5, 0.2401, -2.128], ["Te", 0.5, 0.9379, -0.442], ["Te", 0.0, 0.4379, 0.442], ["Te", 0.0, 0.7401, 2.128], ["Te", 0.5, 0.2028, 2.45], ["Te", 0.5, 0.9838, 3.726]], "relaxed_in": "r²SCAN+rVV10"}, "bulk_crystal": {"cell": {"a": 4.007, "b": 16.194, "c": 11.078}, "sites": [["Zr", "4a", 0, 0.1529, 0], ["Ge", "4a", 0, 0.2716, 0.1911], ["Te", "4a", 0, 0.1208, 0.7264], ["Te", "4a", 0, 0.2217, 0.4233], ["Te", "4a", 0, 0.3994, 0.6859], ["Te", "4a", 0, 0.4815, 0.4698]], "relaxed_in": "r²SCAN+rVV10", "starting_structure": "a measured one from the Crystallography Open Database"}}, "values": {"exfoliation_energy_meV_per_Å2": 22.8, "exfoliation_energy_meV_per_atom": 84, "layer_band_gap_eV": 0.96, "layer_gap_is_direct": true, "layer_valence_top_at": "Γ", "layer_conduction_bottom_at": "Γ", "layer_band_gap_hse06_eV": 1.27, "layer_band_gap_with_spin_orbit_eV": 0.82, "layer_ionisation_energy_eV": 4.96, "layer_electron_affinity_eV": 4.0, "layer_magnetic_order": "none", "layer_thickness_between_outermost_nuclei_Å": 7.45, "layer_strain_when_freed_percent": {"least": -0.5, "greatest": -0.2}, "layer_spacing_in_the_crystal_Å": 8.1, "shortest_contact_between_layers_Å": 3.69}, "ground_state": {"method": "r²SCAN+rVV10", "program": "dft", "energy_above_hull_meV_per_atom": 0, "magnetic_order": "none"}, "notes_on_the_results": {"notes": ["Where the edges lie is less sure than the gap, since other valleys may come close.", "In HSE06, by the DFT code, at the same positions and without spin–orbit coupling, the layer's gap is 1.27 eV, direct or nearly so. The crystal's gap in HSE06 is 0.75 eV.", "In the DFT code's r²SCAN+rVV10, the layer's gap is 0.82 eV with spin–orbit coupling and 0.96 eV without.", "The remaining notes are on the crystal's structure and ground state.", "In r²SCAN+rVV10, a gap as narrow as this crystal's is often half the real one, or less."]}, "run_times": {"this_property": ["r²SCAN+rVV10 single point, 8 runs (12 atoms): from 24 s (16 k-points, cell with vacuum) to 49 s (120 k-points) on 4 vCPUs, summing to 4.7 min.", "r²SCAN+rVV10 single point, 2 runs (12 atoms, 120 k-points): 13 to 15 s each on 16 vCPUs (AMD EPYC).", "r²SCAN+rVV10 relaxation in a fixed cell, 4 runs (12 atoms, 24 k-points, cell with vacuum): from 20 s (5 steps) to 28 s (7 steps) on 16 vCPUs (AMD EPYC), summing to 92 s.", "r²SCAN+rVV10 single point with band energies, 4 runs (12 atoms, 24 k-points, cell with vacuum): from 18 s (bands at 16 k-points) to 50 s (bands at 57 k-points) on 16 vCPUs, summing to 2.0 min.", "HSE06 single point with band energies, 2 runs (12 atoms, bands at 4 k-points): 34 s (6 k-points, cell with vacuum) and 57 s (81 k-points) on 32 vCPUs (AMD EPYC).", "r²SCAN+rVV10+SOC single point with band energies, 2 runs (12 atoms, 16 k-points, cell with vacuum): 52 s (bands at 13 k-points) and 53 s (with a search for the band edges over many further k-points) on 16 vCPUs (AMD EPYC).", "Together these used 2.7 vCPU-hours."]}}